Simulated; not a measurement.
{"formula": "K10PbHf3Mo12O48", "space_group": "R-3", "property": "relaxed structure and formation energy", "method": {"name": "r²SCAN", "program": "dft", "known_error": "On oxides and halides in our tests, it missed measured formation enthalpies by 0.07 eV per atom and volumes by 1% on average. Its competing phases and elements may have used any of our builds. Put on one zero, their energies agreed within 0.13 meV per atom in nine of ten, but about one magnetic run in fifty ended in another state."}, "notes": ["The values with spin–orbit coupling rest on a further run, with no atom moved. All the others leave it out.", "The hull is built from a list of measured and predicted phases of these elements, in the same method. Most of those were relaxed by a learned potential and then loosely by DFT, which in a few left the potential's cell as it was.", "In our tests the cohesive energies of 22 transition metals missed by 0.4 eV per atom on average, and a compound carries its elements' errors in proportion.", "Without spin–orbit coupling, which lowers free atoms of Tl, Pb, Bi and Po, the cohesive energy is too high.", "A label such as K1 counts that element's sites, in the structure's order.", "Our list of phases has no other structure of this formula, so none was compared.", "In a wide-gap oxide of Ti, V, Nb, Ta, Mo or W, the gap in r²SCAN is typically 0 to 15% below the measured edge of absorption, by our tests."], "values": {"formation_energy_eV_per_atom": -2.397, "energy_above_hull_meV_per_atom": 12, "cohesive_energy_eV_per_atom": 5.56, "band_gap_eV": 3.21, "gap_is_direct": true, "least_direct_gap_eV": 3.21, "density_g_per_cm3": 4.06, "volume_Å3_per_atom": 16.87, "magnetic_order": "none", "formation_energy_with_spin_orbit_eV_per_atom": -2.391, "band_gap_with_spin_orbit_eV": 3.19, "least_direct_gap_with_spin_orbit_eV": 3.19, "dimensions_of_bonding": 3, "is_polar": false, "nearest_neighbours_Å": {"Mo–O": 1.72, "Hf–O": 2.04, "Pb–O": 2.51, "K–O": 2.75}, "neighbours": {"K1 and K2": "9 O at 2.76 to 3.28 Å", "K3": "10 O at 2.75 to 3.51 Å [2 more O at 3.71 Å]", "Pb": "6 O at 2.51 Å [PbO₆ octahedron, angles 76 to 104°]", "Hf1 and Hf2": "6 O at 2.04 to 2.09 Å [HfO₆ octahedron]", "Mo1 and Mo2": "4 O at 1.72 to 1.84 Å [MoO₄ tetrahedron]", "O1 and O4": "1 Mo at 1.72 to 1.73 Å and 2 K (1 at 2.75 to 2.82 and 1 at 3.22 to 3.24 Å)", "O2": "1 Mo at 1.72 Å and 2 K at 2.90 and 2.93 Å", "O3": "1 Mo at 1.76 Å, 1 Pb at 2.51 Å (Mo–O–Pb 123°) and 3 K (1 at 3.05, 1 at 3.28 and 1 at 3.51 Å)", "O5": "1 Mo at 1.75 Å and 3 K (1 at 2.76, 1 at 2.93 and 1 at 3.01 Å)", "O6 and O8": "1 Mo at 1.82 Å, 1 Hf at 2.07 to 2.09 Å (Mo–O–Hf 137 to 140°) and 1 K at 2.98 to 3.10 Å", "O7": "1 Mo at 1.84 Å, 1 Hf at 2.04 Å (Mo–O–Hf 148°) and 2 K at 3.03 and 3.34 Å"}, "shortest_distances_of_other_pairs_Å": {"Hf–Mo": 3.64, "K–Mo": 3.65, "K–Hf": 3.69, "K–K": 3.75, "Pb–Mo": 3.76, "Mo–Mo": 3.93}, "lowest_mixture_of_other_formulas": [{"formula": "K2Mo2O7", "space_group": "P-1", "share_of_atoms": 0.669, "formation_energy_eV_per_atom": -2.25, "structure_is_from": "the Materials Project"}, {"formula": "K2Mo4O13", "space_group": "Pbca", "share_of_atoms": 0.128, "formation_energy_eV_per_atom": -2.191, "structure_is_from": "the Materials Project"}, {"formula": "HfO2", "space_group": "P2_1/c", "share_of_atoms": 0.122, "formation_energy_eV_per_atom": -3.802, "structure_is_from": "the Materials Project"}, {"formula": "PbMoO4", "space_group": "I4_1/a", "share_of_atoms": 0.081, "formation_energy_eV_per_atom": -1.974, "structure_is_from": "the Materials Project"}], "energy_above_that_mixture_meV_per_atom": 12}, "structure": {"cell": {"a": 10.66, "c": 38.06}, "sites": [["K", "6c", 0, 0, 0.1185], ["K", "6c", 0, 0, 0.348], ["K", "18f", 0.0208, 0.4016, 0.2525], ["Pb", "3a", 0, 0, 0], ["Hf", "3b", 0, 0, 0.5], ["Hf", "6c", 0, 0, 0.251], ["Mo", "18f", 0.0121, 0.3707, 0.3695], ["Mo", "18f", 0.0277, 0.6054, 0.863], ["O", "18f", 0.0101, 0.3064, 0.6575], ["O", "18f", 0.0198, 0.7648, 0.153], ["O", "18f", 0.0078, 0.8366, 0.9538], ["O", "18f", 0.0265, 0.7493, 0.8833], ["O", "18f", 0.0302, 0.2296, 0.3877], ["O", "18f", 0.0668, 0.1805, 0.4686], ["O", "18f", 0.062, 0.1791, 0.7184], ["O", "18f", 0.0771, 0.1825, 0.2189]], "relaxed_in": "r²SCAN", "before_relaxation": {"source": "a calculated one from the Materials Project", "space_group": "R-3", "cell": {"a": 10.869, "c": 38.818}, "sites": [["K", "6c", 0, 0, 0.1283], ["K", "6c", 0, 0, 0.3506], ["K", "18f", 0.0111, 0.3935, 0.2527], ["Pb", "3a", 0, 0, 0], ["Hf", "3b", 0, 0, 0.5], ["Hf", "6c", 0, 0, 0.2506], ["Mo", "18f", 0.0181, 0.3792, 0.3687], ["Mo", "18f", 0.0225, 0.6118, 0.8639], ["O", "18f", 0.0064, 0.2938, 0.6571], ["O", "18f", 0.0135, 0.752, 0.154], ["O", "18f", 0.0213, 0.8428, 0.9563], ["O", "18f", 0.0216, 0.7564, 0.8838], ["O", "18f", 0.0269, 0.2352, 0.388], ["O", "18f", 0.0538, 0.175, 0.4687], ["O", "18f", 0.0666, 0.1765, 0.719], ["O", "18f", 0.0892, 0.1819, 0.219]]}}, "notes_on_the_results": {"notes": ["DFT reaches this structure both by itself and after a learned potential has taken the relaxation's first steps. No distortion of lower symmetry was looked for, except any that an order of spins or orbitals brings, so the crystal may be unstable against one.", "Through its 6 O, Pb shares corners with 6 Mo. Through its 6 O, each Hf shares corners with 6 Mo. Through its 4 O, Mo1 shares corners with 1 Pb and 1 Hf. Through its 4 O, Mo2 shares corners with 2 Hf. That count leaves out K.", "The formation energy is relative to bcc K, fcc Pb, hcp Hf, bcc Mo and O₂ molecules.", "No moments survive from a start with parallel spins.", "The band gap is direct, at the zone-boundary point k = (0.5, 0, 0.5). The valence bands are as high at Γ, to within 0.01 eV. Here k is in the reciprocal axes of the conventional cell."]}, "run_times": {"relaxation_and_ground_state": ["The learned potential PET-MAD, first guess at the structure, which DFT may not use (74 atoms): 21 s on 4 vCPUs (AMD EPYC).", "r²SCAN single point, 4 runs (74 atoms): from 13 s (36 k-points) to 23 s (2×2×2 k-mesh) on 16 vCPUs, summing to 66 s.", "r²SCAN relaxation, 2 runs (74 atoms, 10 steps): 38 s (16 k-points) and 45 s (2×2×2 k-mesh) on 16 vCPUs (Intel Xeon).", "r²SCAN single point with band energies, 2 runs (74 atoms, 16 k-points): 15 s (bands at 15 k-points) and 34 s (bands at 10 k-points) on 16 vCPUs.", "r²SCAN+SOC single point with band energies (74 atoms, 2×2×2 k-mesh, bands at 6 k-points): 39 s on 16 vCPUs (AMD EPYC).", "Together these used 65 vCPU-minutes."]}}